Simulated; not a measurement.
{"formula": "La5CoGe2", "space_group": "Pbam", "property": "electric field gradients and quadrupole couplings", "method": {"name": "r²SCAN", "program": "dft", "known_error": "In our tests on 74 crystals, none a known magnet or with a U, 83 quadrupole couplings lay typically 10% from the measured ones, but small ones can be far off, and in four salts with nearly degenerate d orbitals Fe's Mössbauer splittings were mostly 1.6 to 3 times too large."}, "notes": ["The gradients are for atoms at rest. Vzz is the tensor's principal value of largest size. A coupling is the size of eQVzz/h, for the isotope's tabulated quadrupole moment Q (Stone, IAEA, INDC(NDS)-0833, 2021). A site's number counts its element's sites in the structure's order.", "At La1, La2, La3 and Ge, a coarser mesh of k-points may change the gradient by up to a quarter, or by 0.04 × 10²¹ V/m² where it is small.", "The gradients are those of the magnetic state, whose order, uneven filling of the orbitals or slight distortion can give a site a gradient or an asymmetry that the structure's symmetry forbids. Where it makes a site's atoms differ, the largest is given. An NQR line leaves out the hyperfine field of that order, which would split it.", "The remaining notes are on the crystal's structure and ground state.", "r²SCAN puts the magnetic metals Cr, Fe and Co too low in energy beside many of their compounds, so one that has been made can seem unstable, most of all where that element is among its competing phases."], "caution": "Some of these results are doubtful; see the notes after them.", "values": {"sites": {"La1": {"Vzz_1e21_V_per_m2": 24.7, "asymmetry": 0.21, "isotope": "139La", "quadrupole_coupling_size_MHz": 123, "highest_NQR_line_MHz": 26.3}, "La2": {"Vzz_1e21_V_per_m2": 21.5, "asymmetry": 0.08, "isotope": "139La", "quadrupole_coupling_size_MHz": 107, "highest_NQR_line_MHz": 22.9}, "La3": {"Vzz_1e21_V_per_m2": -7.97, "asymmetry": 0.05, "isotope": "139La", "quadrupole_coupling_size_MHz": 39.7, "highest_NQR_line_MHz": 8.5}, "Co": {"Vzz_1e21_V_per_m2": 14.2, "asymmetry": 0.15, "Vzz_axis": "towards a neighbouring La", "isotope": "59Co", "quadrupole_coupling_size_MHz": 144, "highest_NQR_line_MHz": 30.8}, "Ge": {"Vzz_1e21_V_per_m2": 3.29, "asymmetry": 0.9, "isotope": "73Ge", "quadrupole_coupling_size_MHz": 15.6, "highest_NQR_line_MHz": 2.42}}}, "structure": {"cell": {"a": 8.142, "b": 11.961, "c": 4.685}, "sites": [["La", "2a", 0, 0, 0], ["La", "4g", 0.1217, 0.3057, 0], ["La", "4h", 0.1998, 0.5714, 0.5], ["Co", "2c", 0, 0.5, 0], ["Ge", "4h", 0.0884, 0.8306, 0.5]], "relaxed_in": "r²SCAN", "starting_structure": "a guess, made by putting other elements into a known structure and scaling its cell"}, "ground_state": {"method": "r²SCAN", "program": "dft", "energy_above_hull_meV_per_atom": 8, "magnetic_order": "ferrimagnetic", "kind_of_order_is_decided_in_this_method": false}, "notes_on_the_results": {"notes": ["By Löwdin's projections, Co's d orbitals hold 7.94 electrons, and dxy + dx²−y² − (dxz + dyz)/2 − dz² is +0.10, with z along the axis of Vzz. These counts move charge from anions to cations, so they compare only between sites with like neighbours, and to about 0.03 electron. A positive imbalance makes Vzz more positive, but uneven p orbitals, which aren't counted, often outweigh it.", "Where the asymmetry is near 1, Vzz's sign and axis say little.", "The remaining notes are on the crystal's structure and ground state.", "The crystal lies 8 meV per atom above another structure of this formula, one from Alexandria in space group Pnma.", "The magnetic order is undecided, since the lowest states are too close to rank with confidence. DFT often gives a metal weak moments that the real one lacks, so this one's may not be real."]}, "run_times": {"this_property": ["r²SCAN single point with electric field gradients, 2 runs (16 atoms, spin-polarised): 2.1 min (192 k-points) and 4.5 min (400 k-points) on 16 vCPUs (Intel Xeon).", "r²SCAN single point (16 atoms, 192 k-points, spin-polarised): 3.3 min on 16 vCPUs (Intel Xeon).", "Together these used 2.6 vCPU-hours."]}}